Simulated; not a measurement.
{"material": "amorphous Mg₀.₈Si₀.₂O₀.₇₃N₀.₃₁ on monolayer MoS₂", "family": "amorphous insulators on monolayer channels", "design": {"channel": "MoS2", "host": "Mg", "guest": "Si", "share": 0.2, "nitrogen": 0.3}, "what": "one periodic stack of amorphous Mg₀.₈Si₀.₂O₀.₇₃N₀.₃₁ and monolayer MoS₂, with two interfaces", "formula": "Mg58Mo12H8N24O56S24Si15", "method": "A stack is periodic, with one perfect trigonal prismatic sheet of 12 formula units between the two faces of a film of the insulator. The film was melted and quenched alone by the learned potential PET-MAD, with every mass set to 25 u, and four hydrogens on each face, which extra anions balance (two H₂O in an oxide). Restraints kept it within 21 Å, the anions apart, and each hydrogen on an anion near its face. That potential, with D3's dispersion, laid the sheet on the film and set the stack's height. Then r²SCAN+rVV10 relaxed its atoms for up to about eight steps at Γ, and r²SCAN at one other k-point lined up the sheet and the film's middle by the potentials at their atoms. The insulator's edges are medians over 6 cells of the glass alone, which PET-MAD quenched and r²SCAN relaxed. They are from PBE0 with 1/ε∞ of exact exchange, in one snapshot of PET-MAD's zero-point and 300 K vibrations. The sheet is cut from the 2H crystal, as r²SCAN+rVV10 relaxes that. Its edges are the free sheet's in HSE06, each moved as spin–orbit coupling moves r²SCAN's. The code is our DFT code, but for the crystal, the spin–orbit shifts and the glass's ε∞, which are VASP's.", "check_against_measurements": {"summary": "This method failed its check, against 20 barriers for holes by photoemission on MoS₂ and WS₂ of one or more layers. A change of insulator was 1.31 eV off (root mean square), where 0.5 was allowed and predicting no change gives 1.28. The values were 1.0 eV off, and the worst, one each of TiO₂ and ZnO, 2.5 eV. Three changes of channel on silica were 0.95 eV off, against 0.57. Six conduction edges by internal photoemission were from 0.4 eV too low to 1.4 eV too high. These figures are from before hydrogen was tethered to the anions in the melt. The channel's gap, which the barrier for electrons subtracts, is unchecked, as are the density, the permittivity and the bonds.", "properties": {}}, "caveats": ["The barriers rest on the dipoles of the film's faces, which the potential and the assumed amount of hydrogen set, and the standard errors leave that out. The potential feels no long-range field, and nothing keeps a film unpolarised. So a stack's barriers are for the film's middle, between faces whose own can differ by 2 eV. An insulator that is grown on a sheet may meet it quite differently, and its screening of the sheet's gap isn't included.", "A stack has a gap if r²SCAN gives it over 0.3 eV at its one k-point. The others are averaged in, and the mean is unsound if they are the majority.", "By our own rule, a cell is partly crystallised if its cations' strongest Bragg peak is over half a perfect crystal's. Glassy ones have 0.15 to 0.4 of it, and some lie between.", "The hybrid's gaps of these glasses can miss those of real films by about 2 eV either way. Silica's is 9.9 eV against a measured 8.9 (Afanas'ev and Stesmans, 2000).", "The quick quench leaves defects in some films, such as molecules of water, or silicon with under four anions."], "this_stack": {"electron_barrier_ev": 2.638, "hole_barrier_ev": -0.195, "r2scan_gap_at_one_k_point_ev": 0.394}, "mean_of_all_stacks": {"electron_barrier_ev": null, "hole_barrier_ev": null, "percent_with_a_gap": 31.25}, "partly_crystallised": false, "strongest_bragg_peak_of_the_cations": 0.172, "closest_pair_across_without_hydrogen": {"atoms": "S–Mg", "angstrom": 2.78}, "hydrogens_on_no_anion": 0, "oxygens_with_two_or_more_hydrogens": 0, "silicons_with_under_four_anions": 0, "quench_ps": 14.7, "structure_from_learned_potential": {"lattice_angstrom": [[11.0, 0.0, 0.0], [-5.5, 9.526, 0.0], [0.0, 0.0, 25.873]], "sites_fractional": [["Mo", 0.1461, 0.637, 0.0717], ["S", 0.8138, 0.3026, 0.0105], ["S", 0.8145, 0.3054, 0.1301], ["Mo", 0.3105, 0.9694, 0.0708], ["S", 0.9823, 0.639, 0.0106], ["S", 0.9788, 0.6373, 0.131], ["Mo", 0.1463, 0.1367, 0.0712], ["S", 0.8137, 0.805, 0.0114], ["S", 0.8143, 0.8031, 0.1318], ["Mo", 0.3119, 0.4698, 0.072], ["S", 0.9789, 0.1354, 0.0113], ["S", 0.9812, 0.1379, 0.1317], ["Mo", 0.4791, 0.8037, 0.073], ["S", 0.1476, 0.4713, 0.0115], ["S", 0.1452, 0.4698, 0.1317], ["Mo", 0.4789, 0.3041, 0.0702], ["S", 0.1459, 0.9704, 0.0108], ["S", 0.1456, 0.9707, 0.1312], ["Mo", 0.6475, 0.6379, 0.0711], ["S", 0.3117, 0.3048, 0.011], ["S", 0.3133, 0.3033, 0.1313], ["Mo", 0.8137, 0.9702, 0.0724], ["S", 0.4787, 0.6376, 0.0121], ["S", 0.4802, 0.6363, 0.1321], ["Mo", 0.6461, 0.1364, 0.0711], ["S", 0.3148, 0.8033, 0.0128], ["S", 0.3112, 0.8054, 0.1316], ["Mo", 0.8148, 0.4715, 0.07], ["S", 0.479, 0.1358, 0.0104], ["S", 0.4764, 0.1358, 0.1292], ["Mo", 0.9806, 0.8042, 0.071], ["S", 0.647, 0.472, 0.0101], ["S", 0.6481, 0.4706, 0.1295], ["Mo", 0.9808, 0.3033, 0.071], ["S", 0.6456, 0.9673, 0.013], ["S", 0.6461, 0.9717, 0.1325], ["Mg", 0.9422, 0.8699, 0.5446], ["Mg", 0.6642, 0.7678, 0.5928], ["O", 0.8058, 0.1276, 0.2366], ["O", 0.0012, 0.5935, 0.4996], ["O", 0.6544, 0.1766, 0.5207], ["Mg", 0.6033, 0.4769, 0.5975], ["O", 0.256, 0.358, 0.7074], ["Si", 0.7283, 0.0227, 0.8407], ["O", 0.3064, 0.0562, 0.5161], ["N", 0.0805, 0.4689, 0.6862], ["Mg", 0.5264, 0.2556, 0.5009], ["O", 0.4651, 0.9414, 0.7196], ["N", 0.15, 0.0731, 0.7936], ["Mg", 0.7732, 0.2862, 0.4528], ["Mg", 0.131, 0.9785, 0.2916], ["Mg", 0.8244, 0.5505, 0.8368], ["Si", 0.4967, 0.7163, 0.792], ["O", 0.0304, 0.299, 0.7673], ["Mg", 0.0685, 0.3586, 0.6102], ["O", 0.3068, 0.6587, 0.2406], ["Si", 0.0467, 0.7165, 0.4583], ["N", 0.9885, 0.1923, 0.6662], ["Mg", 0.795, 0.8762, 0.3149], ["Mg", 0.5747, 0.1126, 0.7676], ["O", 0.7213, 0.1421, 0.6139], ["Mg", 0.4755, 0.6286, 0.2377], ["Mg", 0.7835, 0.451, 0.6627], ["Mg", 0.4669, 0.9731, 0.4125], ["N", 0.319, 0.1522, 0.2846], ["O", 0.9226, 0.2808, 0.5542], ["O", 0.2257, 0.3247, 0.587], ["O", 0.9212, 0.7409, 0.8571], ["N", 0.4276, 0.49, 0.393], ["O", 0.0664, 0.7703, 0.3082], ["O", 0.8595, 0.89, 0.6298], ["O", 0.5288, 0.5949, 0.8123], ["N", 0.7208, 0.301, 0.7223], ["O", 0.3749, 0.8912, 0.344], ["O", 0.5402, 0.8528, 0.6349], ["O", 0.0293, 0.078, 0.5565], ["O", 0.9592, 0.4732, 0.2607], ["Mg", 0.5076, 0.3259, 0.2667], ["Mg", 0.5218, 0.6792, 0.4237], ["Si", 0.2803, 0.9416, 0.5629], ["O", 0.7392, 0.158, 0.8116], ["Mg", 0.141, 0.4876, 0.269], ["O", 0.9831, 0.3326, 0.4543], ["Mg", 0.8842, 0.9815, 0.6986], ["Si", 0.613, 0.3702, 0.7363], ["O", 0.6953, 0.9304, 0.5488], ["O", 0.8846, 0.0418, 0.8441], ["Mg", 0.0905, 0.7367, 0.8396], ["Mg", 0.3038, 0.933, 0.6764], ["Mg", 0.8526, 0.0591, 0.5937], ["Si", 0.7624, 0.2635, 0.5692], ["Mg", 0.2137, 0.032, 0.4366], ["O", 0.7204, 0.9992, 0.7104], ["N", 0.2877, 0.528, 0.5107], ["Mg", 0.3504, 0.1342, 0.824], ["O", 0.1589, 0.3058, 0.3616], ["Mg", 0.6868, 0.9233, 0.4744], ["N", 0.2525, 0.7881, 0.8929], ["Mg", 0.916, 0.5955, 0.5693], ["Mg", 0.7897, 0.1862, 0.6833], ["Si", 0.1009, 0.6022, 0.6476], ["O", 0.209, 0.3775, 0.8515], ["Mg", 0.0753, 0.1992, 0.8226], ["O", 0.3515, 0.4693, 0.2922], ["Mg", 0.0709, 0.4632, 0.5131], ["Mg", 0.2761, 0.1998, 0.7297], ["Si", 0.9704, 0.7801, 0.3545], ["Si", 0.097, 0.9384, 0.7484], ["Mg", 0.6009, 0.5799, 0.3224], ["N", 0.6704, 0.4028, 0.4477], ["O", 0.6877, 0.4847, 0.7838], ["Mg", 0.395, 0.7433, 0.3129], ["O", 0.6762, 0.1024, 0.4127], ["O", 0.071, 0.2846, 0.2605], ["O", 0.3513, 0.8414, 0.5479], ["O", 0.1101, 0.8564, 0.5778], ["O", 0.6071, 0.4029, 0.3324], ["O", 0.9978, 0.8264, 0.4762], ["O", 0.4924, 0.8284, 0.4455], ["Mg", 0.556, 0.9883, 0.5783], ["N", 0.8597, 0.102, 0.3356], ["N", 0.5884, 0.7854, 0.2916], ["O", 0.6327, 0.1328, 0.3123], ["Mg", 0.3113, 0.3968, 0.4581], ["N", 0.5887, 0.8695, 0.824], ["O", 0.5791, 0.5279, 0.2427], ["Si", 0.3632, 0.4678, 0.5567], ["Mg", 0.8692, 0.336, 0.7822], ["O", 0.3847, 0.0286, 0.6102], ["N", 0.1538, 0.0129, 0.6862], ["O", 0.9822, 0.6567, 0.3983], ["Mg", 0.1552, 0.4958, 0.8157], ["Mg", 0.4229, 0.0862, 0.3292], ["O", 0.8423, 0.3376, 0.3646], ["N", 0.5372, 0.7207, 0.726], ["O", 0.3296, 0.6716, 0.7978], ["Mg", 0.2256, 0.263, 0.2851], ["N", 0.4647, 0.5829, 0.6034], ["Mg", 0.327, 0.7273, 0.4867], ["O", 0.4594, 0.2379, 0.7569], ["Mg", 0.6374, 0.9819, 0.2708], ["Mg", 0.0, 0.8276, 0.647], ["O", 0.9674, 0.007, 0.2684], ["N", 0.057, 0.9475, 0.3764], ["Mg", 0.7851, 0.2946, 0.2567], ["O", 0.683, 0.7312, 0.4636], ["Mg", 0.4398, 0.5259, 0.6808], ["Mg", 0.3597, 0.7041, 0.6017], ["O", 0.2139, 0.7931, 0.4437], ["N", 0.4493, 0.3894, 0.5264], ["O", 0.2537, 0.7408, 0.6553], ["Mg", 0.4628, 0.9115, 0.8751], ["Mg", 0.2362, 0.1883, 0.5315], ["Si", 0.7524, 0.1636, 0.3575], ["O", 0.1751, 0.1934, 0.4601], ["N", 0.9874, 0.5293, 0.8111], ["Si", 0.0923, 0.3309, 0.7082], ["O", 0.6349, 0.2991, 0.2238], ["O", 0.8784, 0.0187, 0.4474], ["N", 0.751, 0.4017, 0.5871], ["O", 0.7731, 0.6648, 0.5601], ["Si", 0.5621, 0.8729, 0.6972], ["N", 0.1496, 0.8219, 0.7613], ["Mg", 0.1208, 0.1363, 0.6303], ["Mg", 0.6649, 0.5573, 0.4914], ["O", 0.4289, 0.0155, 0.822], ["O", 0.6656, 0.0311, 0.9008], ["O", 0.4339, 0.2891, 0.8743], ["N", 0.9672, 0.6332, 0.6597], ["O", 0.9129, 0.8579, 0.7482], ["O", 0.4077, 0.1224, 0.4073], ["Mg", 0.038, 0.3969, 0.3835], ["O", 0.1068, 0.5496, 0.588], ["Mg", 0.401, 0.4399, 0.8539], ["Mg", 0.188, 0.7388, 0.3639], ["N", 0.7967, 0.7134, 0.3535], ["Mg", 0.3357, 0.8477, 0.7784], ["Si", 0.2959, 0.4668, 0.3528], ["Mg", 0.9907, 0.1733, 0.4925], ["Mg", 0.7743, 0.4852, 0.378], ["Si", 0.9315, 0.1351, 0.2728], ["Mg", 0.9304, 0.8993, 0.8271], ["N", 0.2183, 0.5696, 0.3503], ["Mg", 0.6722, 0.6382, 0.7487], ["Mg", 0.8601, 0.8398, 0.4286], ["Mg", 0.5017, 0.3322, 0.396], ["Mg", 0.0236, 0.621, 0.7393], ["Mg", 0.0229, 0.1152, 0.3912], ["N", 0.6032, 0.472, 0.6868], ["H", 0.9612, 0.5609, 0.2661], ["H", 0.2934, 0.7084, 0.2125], ["H", 0.5879, 0.2336, 0.1963], ["H", 0.6581, 0.5501, 0.2208], ["H", 0.229, 0.6966, 0.9111], ["H", 0.7149, 0.1154, 0.921], ["H", 0.4238, 0.2652, 0.9104], ["H", 0.2288, 0.8382, 0.921]]}, "structure_after_r2scan": {"lattice_angstrom": [[11.0, 0.0, 0.0], [-5.5, 9.526, 0.0], [0.0, 0.0, 25.873]], "sites_fractional": [["Mo", 0.1438, 0.6188, 0.0717], ["S", 0.811, 0.2845, 0.0103], ["S", 0.8125, 0.2878, 0.1306], ["Mo", 0.3102, 0.953, 0.0711], ["S", 0.9794, 0.6205, 0.0103], ["S", 0.9763, 0.6186, 0.1314], ["Mo", 0.1449, 0.1198, 0.0714], ["S", 0.8118, 0.7877, 0.011], ["S", 0.812, 0.7853, 0.1323], ["Mo", 0.3109, 0.4526, 0.0718], ["S", 0.9774, 0.1183, 0.011], ["S", 0.9797, 0.1208, 0.1322], ["Mo", 0.4788, 0.787, 0.073], ["S", 0.1454, 0.4532, 0.011], ["S", 0.1433, 0.4518, 0.132], ["Mo", 0.4782, 0.2872, 0.0708], ["S", 0.1443, 0.9533, 0.0106], ["S", 0.1442, 0.953, 0.1319], ["Mo", 0.6455, 0.6202, 0.071], ["S", 0.3107, 0.287, 0.0108], ["S", 0.3121, 0.286, 0.1322], ["Mo", 0.8122, 0.9532, 0.0725], ["S", 0.4775, 0.6208, 0.0117], ["S", 0.4792, 0.6192, 0.1323], ["Mo", 0.6444, 0.1191, 0.0713], ["S", 0.3133, 0.7857, 0.0126], ["S", 0.3096, 0.7873, 0.1319], ["Mo", 0.8113, 0.453, 0.0701], ["S", 0.4776, 0.1191, 0.0105], ["S", 0.4759, 0.1189, 0.1305], ["Mo", 0.9781, 0.7864, 0.071], ["S", 0.6445, 0.454, 0.0098], ["S", 0.6462, 0.4537, 0.1303], ["Mo", 0.9785, 0.2858, 0.071], ["S", 0.6449, 0.9509, 0.0127], ["S", 0.6454, 0.9545, 0.1332], ["Mg", 0.9339, 0.8712, 0.5402], ["Mg", 0.6623, 0.7767, 0.5941], ["O", 0.8208, 0.1393, 0.2337], ["O", 0.0373, 0.6082, 0.4978], ["O", 0.6629, 0.1794, 0.5186], ["Mg", 0.6025, 0.4957, 0.596], ["O", 0.2514, 0.3558, 0.708], ["Si", 0.7186, 0.0219, 0.8426], ["O", 0.2667, 0.0284, 0.5109], ["N", 0.082, 0.4744, 0.689], ["Mg", 0.5869, 0.317, 0.5124], ["O", 0.457, 0.9482, 0.7162], ["N", 0.1391, 0.0687, 0.7969], ["Mg", 0.7848, 0.2887, 0.4509], ["Mg", 0.1427, 0.9849, 0.2885], ["Mg", 0.8147, 0.5473, 0.8385], ["Si", 0.4916, 0.7176, 0.7905], ["O", 0.0217, 0.2935, 0.7674], ["Mg", 0.0723, 0.3656, 0.6122], ["O", 0.3143, 0.6567, 0.2411], ["Si", 0.0441, 0.7151, 0.4542], ["N", 0.9868, 0.1959, 0.6654], ["Mg", 0.8048, 0.8793, 0.3089], ["Mg", 0.5651, 0.1137, 0.7661], ["O", 0.7188, 0.1478, 0.6128], ["Mg", 0.4874, 0.6328, 0.2398], ["Mg", 0.7711, 0.448, 0.6589], ["Mg", 0.4766, 0.9847, 0.4135], ["N", 0.3325, 0.1596, 0.2804], ["O", 0.9291, 0.2902, 0.5556], ["O", 0.2212, 0.3358, 0.5816], ["O", 0.9092, 0.7362, 0.8619], ["N", 0.4399, 0.5017, 0.3965], ["O", 0.0779, 0.7791, 0.3051], ["O", 0.8465, 0.8903, 0.634], ["O", 0.5189, 0.5908, 0.8075], ["N", 0.715, 0.3033, 0.7215], ["O", 0.3885, 0.901, 0.3441], ["O", 0.539, 0.8638, 0.6324], ["O", 0.0323, 0.0763, 0.5583], ["O", 0.9647, 0.4819, 0.2582], ["Mg", 0.5223, 0.34, 0.2672], ["Mg", 0.4853, 0.6638, 0.4471], ["Si", 0.2535, 0.9393, 0.5625], ["O", 0.7267, 0.1538, 0.8118], ["Mg", 0.1453, 0.4949, 0.2715], ["O", 0.9929, 0.3333, 0.4551], ["Mg", 0.8813, 0.9869, 0.7014], ["Si", 0.6088, 0.375, 0.7356], ["O", 0.7104, 0.9395, 0.5468], ["O", 0.8764, 0.0458, 0.8495], ["Mg", 0.0793, 0.7335, 0.8414], ["Mg", 0.2899, 0.9445, 0.6743], ["Mg", 0.8592, 0.0641, 0.5962], ["Si", 0.7689, 0.2687, 0.5677], ["Mg", 0.2294, 0.0377, 0.4343], ["O", 0.7142, 0.0044, 0.7106], ["N", 0.3078, 0.5467, 0.5047], ["Mg", 0.3395, 0.1251, 0.8255], ["O", 0.1728, 0.3131, 0.3617], ["Mg", 0.6919, 0.933, 0.4711], ["N", 0.2417, 0.7851, 0.8952], ["Mg", 0.9294, 0.6093, 0.5683], ["Mg", 0.7865, 0.1901, 0.6829], ["Si", 0.0991, 0.6063, 0.6501], ["O", 0.2057, 0.3785, 0.8511], ["Mg", 0.0667, 0.198, 0.8248], ["O", 0.3725, 0.4773, 0.2953], ["Mg", 0.086, 0.4649, 0.5132], ["Mg", 0.264, 0.1952, 0.7331], ["Si", 0.9808, 0.7859, 0.3521], ["Si", 0.0786, 0.9313, 0.7522], ["Mg", 0.603, 0.5837, 0.3306], ["N", 0.7002, 0.4244, 0.4485], ["O", 0.6879, 0.4917, 0.7821], ["Mg", 0.4122, 0.7539, 0.3142], ["O", 0.6868, 0.1046, 0.4103], ["O", 0.0854, 0.2944, 0.2601], ["O", 0.3479, 0.8582, 0.5546], ["O", 0.0829, 0.8322, 0.5752], ["O", 0.6152, 0.4064, 0.3342], ["O", 0.9471, 0.7782, 0.4735], ["O", 0.4858, 0.842, 0.4544], ["Mg", 0.5685, 0.9901, 0.57], ["N", 0.8707, 0.1059, 0.3327], ["N", 0.601, 0.7989, 0.2869], ["O", 0.6476, 0.1436, 0.31], ["Mg", 0.3166, 0.3899, 0.4579], ["N", 0.5898, 0.8633, 0.8257], ["O", 0.5964, 0.5385, 0.2429], ["Si", 0.3661, 0.4763, 0.5548], ["Mg", 0.861, 0.3313, 0.7834], ["O", 0.3249, 0.0514, 0.6091], ["N", 0.1314, 0.0056, 0.6904], ["O", 0.9928, 0.6557, 0.3933], ["Mg", 0.1509, 0.4982, 0.8162], ["Mg", 0.4375, 0.0979, 0.3284], ["O", 0.8565, 0.3417, 0.3637], ["N", 0.5268, 0.7264, 0.7241], ["O", 0.3264, 0.6791, 0.7996], ["Mg", 0.2382, 0.2719, 0.2875], ["N", 0.4622, 0.59, 0.6031], ["Mg", 0.3088, 0.7459, 0.4905], ["O", 0.4546, 0.2423, 0.7578], ["Mg", 0.6503, 0.993, 0.2679], ["Mg", 0.9809, 0.8207, 0.6466], ["O", 0.9808, 0.0157, 0.2645], ["N", 0.067, 0.9511, 0.3765], ["Mg", 0.7922, 0.3011, 0.2564], ["O", 0.6791, 0.7433, 0.4602], ["Mg", 0.4355, 0.5272, 0.681], ["Mg", 0.3541, 0.7106, 0.6051], ["O", 0.2115, 0.8164, 0.4407], ["N", 0.4494, 0.3911, 0.5271], ["O", 0.2472, 0.7518, 0.6579], ["Mg", 0.4465, 0.8948, 0.8695], ["Mg", 0.2472, 0.1896, 0.5323], ["Si", 0.7654, 0.1682, 0.3554], ["O", 0.1784, 0.1935, 0.4602], ["N", 0.9776, 0.5234, 0.8141], ["Si", 0.0881, 0.3311, 0.7088], ["O", 0.6374, 0.2968, 0.2212], ["O", 0.8867, 0.0227, 0.4468], ["N", 0.7471, 0.4063, 0.5802], ["O", 0.7717, 0.6729, 0.5613], ["Si", 0.5565, 0.8802, 0.6953], ["N", 0.1271, 0.8116, 0.7643], ["Mg", 0.125, 0.1358, 0.631], ["Mg", 0.7167, 0.6008, 0.4861], ["O", 0.4153, 0.0048, 0.8185], ["O", 0.6454, 0.0306, 0.9008], ["O", 0.4295, 0.2857, 0.8736], ["N", 0.958, 0.6278, 0.6592], ["O", 0.8933, 0.8534, 0.7532], ["O", 0.421, 0.1331, 0.4043], ["Mg", 0.052, 0.4051, 0.3854], ["O", 0.1199, 0.5589, 0.5903], ["Mg", 0.3964, 0.4335, 0.8484], ["Mg", 0.2, 0.7497, 0.3622], ["N", 0.8077, 0.7201, 0.3503], ["Mg", 0.3182, 0.8415, 0.7719], ["Si", 0.3105, 0.4762, 0.355], ["Mg", 0.9982, 0.172, 0.4937], ["Mg", 0.7904, 0.491, 0.3752], ["Si", 0.9447, 0.1435, 0.2706], ["Mg", 0.9101, 0.8929, 0.8325], ["N", 0.2303, 0.5772, 0.3505], ["Mg", 0.6759, 0.6492, 0.7473], ["Mg", 0.8536, 0.8429, 0.4218], ["Mg", 0.5212, 0.3419, 0.4012], ["Mg", 0.0017, 0.6112, 0.7408], ["Mg", 0.0361, 0.1209, 0.3926], ["N", 0.5999, 0.4763, 0.6854], ["H", 0.97, 0.5712, 0.2644], ["H", 0.3023, 0.7133, 0.2154], ["H", 0.5704, 0.2075, 0.2067], ["H", 0.6856, 0.5741, 0.2261], ["H", 0.2151, 0.6933, 0.9139], ["H", 0.6791, 0.1243, 0.9136], ["H", 0.4152, 0.267, 0.91], ["H", 0.2232, 0.8406, 0.9227]]}, "definitions": "The barrier for holes is the channel's valence edge less the insulator's, and that for electrons is the insulator's conduction edge less the channel's. By our own rule, the glass's valence edge passes over one filled level for every 20 anions, which in oxides usually puts it 0.2 to 0.7 eV under the highest, and with nitrogen can put it further. Its conduction edge passes over up to as many empty levels that are spread over fewer than ten atoms.", "notes_on_the_results": {"why_null": "Most of this design's stacks have no gap, so charge can cross their interfaces and pin the line-up. The mean barriers are left null, as are those of each stack with no gap."}, "run_times": ["r²SCAN and HSE06 on the channel in our DFT code, 2 runs (3 to 12 atoms): 8 to 30 s each on 16 vCPUs (AMD EPYC, Intel Xeon).", "melt, quench and vibrations of the glass with PET-MAD, 6 runs (133 atoms): 2,337 to 3,149 s each on 4 vCPUs (AMD EPYC).", "r²SCAN relaxation of the glass in our DFT code, 6 runs (133 atoms): 149 to 361 s each on 16 vCPUs (AMD EPYC, Intel Xeon).", "levels of the glass in our DFT code, once with HSE06 and twice with dielectric-dependent PBE0, 6 runs (133 atoms): 225 to 472 s each on 16 vCPUs (AMD EPYC, Intel Xeon).", "melt and quench of the film with PET-MAD, 16 runs (161 atoms): 2,232 to 3,647 s each on 4 vCPUs (AMD EPYC).", "relaxation of the sheet on the film with PET-MAD and D3, 16 runs (197 atoms): 511 to 706 s each on 4 vCPUs (AMD EPYC).", "r²SCAN+rVV10 relaxation of the stack in our DFT code, 16 runs (197 atoms): 86 to 236 s each on 16 vCPUs (AMD EPYC, Intel Xeon)."]}